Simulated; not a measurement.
{"formula": "LaRhZn", "space_group": "Pnma", "property": "plasma frequency and Fermi velocity", "method": {"name": "r²SCAN", "program": "The DFT code and BoltzTraP2 26.3.1", "known_error": "In our tests on 28 metals, its plasma frequencies missed the measured ones by 13% in the median and were mostly too high, most of all in the magnets Fe and FeSn, at 1.7 and 2.6 times the measured."}, "notes": ["BoltzTraP2 interpolated the bands from 539 irreducible k-points. The sums over the Fermi surface are at 300 K, without spin–orbit coupling. The plasma frequency is Drude's, unscreened. All electrons are taken to have one mean free path λ, which isn't calculated. Correlations that make electrons heavier are left out."], "structure": {"cell": {"a": 7.465, "b": 4.022, "c": 16.467}, "sites": [["La", "4c", 0.0482, 0.25, 0.2176], ["La", "4c", 0.1739, 0.25, 0.4408], ["Rh", "4c", 0.2371, 0.25, 0.0672], ["Rh", "4c", 0.2492, 0.25, 0.8168], ["Zn", "4c", 0.1273, 0.25, 0.6479], ["Zn", "4c", 0.4987, 0.25, 0.5585]], "relaxed_in": "r²SCAN", "starting_structure": "a calculated one from the Materials Project"}, "values": {"plasma_frequency_eV": 2.76, "rms_fermi_velocity_1e5_m_per_s": 3.52, "resistivity_times_mean_free_path_1e-16_ohm_m2": 24.7, "lowest_plasma_frequency_eV": 2.24, "highest_plasma_frequency_eV": 3.37, "resistivity_times_mean_free_path_along_best_axis_1e-16_ohm_m2": 16.6, "resistivity_times_mean_free_path_along_worst_axis_1e-16_ohm_m2": 36.8}, "ground_state": {"method": "r²SCAN", "program": "dft", "energy_above_hull_meV_per_atom": 0, "magnetic_order": "none"}, "notes_on_the_results": {"notes": ["The plasma frequency is 3.37 eV along b, 2.55 along a and 2.24 along c, with a root mean square of 2.76. On their own k-mesh, these sums have 0.49 states per eV and atom at the Fermi level.", "The resistivity times λ is 16.6 × 10⁻¹⁶ Ω m² along b, 29.2 along a and 36.8 along c, with a harmonic mean of 24.7."]}, "run_times": {"this_property": ["r²SCAN single point with band energies, 7 runs (24 atoms, 100 k-points): from 41 s (bands at 42 k-points) to 97 s (bands at 539 k-points) on 16 vCPUs (AMD EPYC), summing to 8.3 min.", "BoltzTraP2, band interpolation and Boltzmann transport, 4 runs (24 atoms): from 2 s (11 bands, 42 irreducible k-points) to 5 s (13 bands, 539 irreducible k-points) on 4 vCPUs (AMD EPYC), summing to 13 s.", "Together these used 2.2 vCPU-hours."]}}